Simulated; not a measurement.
{"formula": "CsInCl2F2", "space_group": "P4/mmm", "property": "relaxed structure and formation energy", "method": {"name": "r²SCAN+rVV10", "program": "dft"}, "notes": ["A learned potential took the relaxation's first steps, and DFT finished it. No distortion of lower symmetry was looked for, except any that an order of spins or orbitals brings, so the crystal may be unstable against one.", "The hull is built from a list of measured and predicted phases of these elements, in the same method. Most of those were relaxed by a learned potential and then loosely by DFT, which in a few left the potential's cell as it was.", "The formation energy is relative to bcc Cs, fcc In, Cl₂ molecules and F₂ molecules.", "Our list of phases has no other structure of this formula, so none was compared.", "The gap of a halide in r²SCAN+rVV10 is typically 25 to 35% too narrow, by our tests."], "structure": {"cell": {"a": 4.215, "c": 8.452}, "sites": [["Cs", "1a", 0, 0, 0], ["In", "1d", 0.5, 0.5, 0.5], ["Cl", "2h", 0.5, 0.5, 0.2092], ["F", "2e", 0, 0.5, 0.5]], "relaxed_in": "r²SCAN+rVV10", "before_relaxation": {"source": "a calculated one, made by putting other elements into a structure from the Materials Project or the Crystallography Open Database and relaxing it with the learned potential PET-OMat", "space_group": "P4/mmm", "cell": {"a": 4.319, "c": 8.53}, "sites": [["Cs", "1a", 0, 0, 0], ["In", "1d", 0.5, 0.5, 0.5], ["Cl", "2h", 0.5, 0.5, 0.21], ["F", "2e", 0, 0.5, 0.5]]}}, "values": {"formation_energy_eV_per_atom": -2.401, "energy_above_hull_meV_per_atom": 29, "cohesive_energy_eV_per_atom": 3.7, "band_gap_eV": 4.2, "gap_is_direct": true, "least_direct_gap_eV": 4.2, "density_g_per_cm3": 3.94, "volume_Å3_per_atom": 25.02, "magnetic_order": "none", "dimensions_of_bonding": 3, "is_polar": false, "nearest_neighbours_Å": {"In–F": 2.11, "In–Cl": 2.46, "Cs–Cl": 3.47}, "neighbours": {"Cs": "8 Cl at 3.47 Å [CsCl₈ cube]", "In": "4 F at 2.11 Å and 2 Cl at 2.46 Å [InF₄Cl₂ octahedron]", "Cl": "1 In at 2.46 Å and 4 Cs at 3.47 Å", "F": "2 In at 2.11 Å (180° apart)"}, "lowest_mixture_of_other_formulas": [{"formula": "CsIn3F10", "space_group": "Pmma", "share_of_atoms": 0.467, "formation_energy_eV_per_atom": -2.924, "structure_is_by_analogy": true}, {"formula": "Cs3In2Cl9", "space_group": "R-3c", "share_of_atoms": 0.311, "formation_energy_eV_per_atom": -1.942, "structure_is_from": "the Materials Project"}, {"formula": "Cs3InCl6", "space_group": "Pbcm", "share_of_atoms": 0.222, "formation_energy_eV_per_atom": -2.076, "structure_is_by_analogy": true}], "energy_above_that_mixture_meV_per_atom": 29}, "notes_on_the_results": {"notes": ["Through its 2 Cl and 4 F, In shares corners with 4 In (In–F–In 180°). That count leaves out Cs.", "No moments survive from a start with parallel spins.", "The band gap is direct, at Γ."], "on_the_method": {"known_error": "On compounds with a large volume per atom in our tests, it missed measured formation enthalpies by 0.06 eV per atom and volumes by 1.7% on average. Its competing phases and elements may have used any of our builds. Put on one zero, their energies agreed within 0.13 meV per atom in nine of ten, but about one magnetic run in fifty ended in another state."}}, "run_times": {"relaxation_and_ground_state": ["r²SCAN+rVV10 single point, 2 runs (6 atoms): 5 s (64 k-points, spin-polarised) and 5 s (294 k-points) on 4 vCPUs (AMD EPYC).", "r²SCAN+rVV10 relaxation (6 atoms, 64 k-points, 5 steps): 6 s on 4 vCPUs (AMD EPYC).", "r²SCAN+rVV10 single point with band energies, 2 runs (6 atoms, 64 k-points): 5 s (bands at 63 k-points) and 6 s (bands at 10 k-points) on 4 vCPUs.", "Together these used 1.8 vCPU-minutes."]}}